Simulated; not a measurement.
{"formula": "C16H28Cl6MnN4", "space_group": "P-1", "property": "refractive index and optical absorption", "method": {"name": "r²SCAN+rVV10 by independent particles, moved to HSE06's gap, without excitons, local fields, phonons or spin–orbit coupling", "program": "dft", "known_error": "We have no test on magnets, and in our tests on 54 other crystals with direct gaps over 1.2 eV, it missed the refractive index measured below the gap by 3% on average."}, "notes": ["In a magnet one shift for all transitions is crude, and those within an ion's own shell, which colour many such crystals, are missing.", "The onsets share the error of HSE06's gap. We have no test on such salts of divalent manganese, and in our tests on ten ionic halides without moments, to which it gave 4 to 6 eV, HSE06 was 1.1 to 2.6 eV narrower than the measured band gap.", "Coordinates of k are in the reciprocal axes of the conventional cell.", "The remaining notes are on the crystal's structure and ground state.", "Without a U, the gap in r²SCAN+rVV10 of a compound with moments on an open d shell can be several times too narrow.", "r²SCAN+rVV10 can choose the wrong magnetic order, or give one to a crystal that really has none."], "caution": "The crystal's structure or ground state is in some doubt; see the notes after the results.", "values": {"refractive_index_at_long_wavelengths": 1.71, "electronic_permittivity": 2.91, "refractive_index_at_589_nm": 1.73, "refractive_index_at_589_nm_by_polarisation": {"at 34° from c": 1.62, "at 32° from a": 1.78, "at 59° from c": 1.8}, "birefringence_at_long_wavelengths": 0.166, "birefringence_at_589_nm": 0.182, "abbe_number": 37, "onset_of_direct_absorption_at_1_per_μm_eV": 4.76, "onset_above_band_gap_eV": 0.48, "onset_of_direct_absorption_at_10_per_μm_eV": 5.85, "direct_absorption_at_589_nm_per_μm": 0, "efficiency_of_an_ideal_solar_cell_0.5_μm_thick_by_direct_absorption_percent": 0.0}, "structure": {"cell": {"a": 7.429, "b": 8.263, "c": 10.434, "alpha": 101.92, "beta": 99.7, "gamma": 112.48}, "sites": [["N", "2i", 0.1769, 0.4127, 0.8314], ["N", "2i", 0.4203, 0.9712, 0.8162], ["H", "2i", 0.0891, 0.4134, 0.2546], ["H", "2i", 0.1071, 0.2799, 0.8357], ["H", "2i", 0.0922, 0.8795, 0.5305], ["H", "2i", 0.1196, 0.4929, 0.8841], ["H", "2i", 0.206, 0.321, 0.637], ["H", "2i", 0.2479, 0.5532, 0.6885], ["H", "2i", 0.2671, 0.9283, 0.805], ["H", "2i", 0.3286, 0.4688, 0.8815], ["H", "2i", 0.3612, 0.9364, 0.287], ["H", "2i", 0.3792, 0.2202, 0.4192], ["H", "2i", 0.4393, 0.5029, 0.3759], ["H", "2i", 0.433, 0.1219, 0.6782], ["H", "2i", 0.4672, 0.8759, 0.8417], ["H", "2i", 0.4944, 0.0879, 0.8981], ["Mn", "1a", 0, 0, 0], ["C", "2i", 0.0663, 0.6408, 0.3851], ["C", "2i", 0.1504, 0.4146, 0.6869], ["C", "2i", 0.1654, 0.5349, 0.3423], ["C", "2i", 0.1685, 0.7964, 0.4974], ["C", "2i", 0.3642, 0.5855, 0.4119], ["C", "2i", 0.3673, 0.8459, 0.5692], ["C", "2i", 0.4652, 0.7395, 0.5256], ["C", "2i", 0.4749, 0.0125, 0.6915], ["Cl", "2i", 0.0111, 0.0218, 0.244], ["Cl", "2i", 0.1419, 0.7644, 0.9953], ["Cl", "2i", 0.3696, 0.2659, 0.0726]], "relaxed_in": "r²SCAN+rVV10", "starting_structure": "a measured one from the Crystallography Open Database"}, "ground_state": {"method": "r²SCAN+rVV10", "program": "dft", "energy_above_hull_meV_per_atom": 107, "magnetic_order": "ferromagnetic", "kind_of_order_is_decided_in_this_method": false}, "notes_on_the_results": {"notes": ["Every transition is moved up by 1.34 eV, which makes the least direct gap 4.32 eV, as in HSE06. The band gap in HSE06 is 4.29 eV, and without phonons nothing is absorbed between the two.", "The transition across r²SCAN+rVV10's least direct gap, at the zone-boundary point k = (0.5, 0, 0), is weak: its Kane energy 2|p|²/m is 0.03 eV, as a mean over polarisations. The first transition at that point whose mean Kane energy is 1 eV or more lies 1.62 eV higher.", "Direct absorption that is under 1 per μm, but can still matter in a thick piece, begins at the least direct gap of 4.32 eV.", "Some polarisation reaches 1 per μm at 4.42 eV, and each has done so by 5.73 eV. But they don't all reach it at once until 5.89 eV.", "Up to 11 eV, the mean ε₂, smoothed by 0.1 eV, has peaks of 4.0 at 6.5 eV and 1.6 at 8.8 eV.", "The remaining notes are on the crystal's structure and ground state.", "The magnetic order is undecided, since the lowest states are too close to rank with confidence. The spins lie 7.4 Å or more apart and hardly couple, so they would be paramagnetic at all but the lowest temperatures."]}, "run_times": {"this_property": ["HSE06 single point with band energies (55 atoms, 18 k-points, bands at 6 k-points, spin-polarised): 86 s on 32 vCPUs (Intel Xeon).", "r²SCAN+rVV10 single point with independent-particle optics (55 atoms, 96 k-points, 48-point k-mesh for the optics, 226 bands, k·p interpolation between the k-points, spin-polarised): 3.5 min on 16 vCPUs (Intel Xeon).", "r²SCAN+rVV10 single point with independent-particle optics (55 atoms, 96 k-points, 1 k-point for the optics, 83 empty bands, spin-polarised): 3.4 min on 16 vCPUs (Intel Xeon).", "Together these used 2.6 vCPU-hours."]}}